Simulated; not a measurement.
{"formula": "Rb3RuH7", "space_group": "Fmm2", "property": "spin–orbit splittings at the band edges", "method": {"name": "r²SCAN with spin–orbit coupling", "program": "dft", "known_error": "In our tests on 11 semiconductors with no atom heavier than tellurium, r²SCAN's split-off energies were typically 5% under the measured ones (in Carrier and Wei, arXiv:cond-mat/0403409), while its gaps are usually too narrow, and its spin splittings have had only one test against measurement (Sakano et al., arXiv:1205.3005)."}, "notes": ["The bands, and so the gap, were made self-consistent with spin–orbit coupling, with no atom moved.", "Coordinates of k are in the reciprocal axes of the conventional cell.", "The remaining notes are on the crystal's structure and ground state.", "The gap in r²SCAN is typically 20 to 30% too narrow, by our tests."], "values": {"r²SCAN_gap_without_the_coupling_eV": 2.94, "r²SCAN_gap_with_the_coupling_eV": 2.91, "valence_top_at": "Γ", "conduction_bottom_at": "zone-boundary point k = (0, 1, 0)", "valence_spin_splitting_meV": 0, "valence_spin_splitting_coefficient_α_eV_Å": "under 0.05", "conduction_spin_splitting_meV": 0, "conduction_spin_splitting_coefficient_α_eV_Å": "under 0.05"}, "structure": {"cell": {"a": 8.659, "b": 9.222, "c": 8.499}, "sites": [["Rb", "4a", 0, 0, 0], ["Rb", "8b", 0.25, 0.25, 0.2385], ["Ru", "4a", 0, 0, 0.4839], ["H", "4a", 0, 0, 0.6811], ["H", "8c", 0, 0.1873, 0.4841], ["H", "8d", 0.1072, 0, 0.325], ["H", "8d", 0.1848, 0, 0.5373]], "relaxed_in": "r²SCAN", "starting_structure": "a calculated one from the Alexandria database"}, "ground_state": {"method": "r²SCAN", "program": "dft", "energy_above_hull_meV_per_atom": 0, "magnetic_order": "none"}, "notes_on_the_results": {"notes": ["Without the coupling, neither edge is a threefold level that lies clear of the other bands, so no split-off energy is given.", "Spins at the valence edge: the band's two branches lie within 1 meV of each other. Near Γ they have no splitting that is linear in k, or one with a coefficient under 0.05 eV Å. The fit gives about 0.016, which is too small to be resolved here.", "Spins at the conduction edge: the band's two branches lie within 1 meV of each other. Near the zone-boundary point k = (0, 1, 0) they have no splitting that is linear in k, or one with a coefficient under 0.05 eV Å."]}, "run_times": {"this_property": ["r²SCAN+SOC single point with band energies (11 atoms, 4×4×4 k-mesh, with a search for the band edges over many further k-points): 12 s on 16 vCPUs (AMD EPYC)."]}}